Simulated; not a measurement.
{"formula": "LaSi2", "space_group": "I4_1/amd", "property": "optical response and colour of a metal", "method": {"name": "r²SCAN", "program": "dft", "known_error": "In our tests on 21 metals, its reflectance near 633 nm missed the measured one by 4 percentage points in the median, but by 19 to 28 in copper, TiN and AuAl₂, and in an earlier test by 38 in VN."}, "notes": ["The spectrum is that of independent particles, without local fields or spin–orbit coupling. The free electrons' damping isn't calculated, but taken as 0.1 eV. The transitions between bands are smeared by 0.1 eV, and their lifetimes, which would smooth peaks and dips, are left out.", "A reflectance is a flat surface's at normal incidence, and the colour is that of its mirror reflection in daylight. They and ε are means over polarisations. The film is free-standing and has that mean ε, and the sunlight is AM1.5G. The sphere is far smaller than the wavelength, and a value for a range is a mean over photon energy. The dip is the lowest clear local minimum from 390 to 750 nm, and its place is only rough.", "r²SCAN misplaces the f levels of La, so the transitions from or to them are unreliable.", "The lowest plasmon is taken as the first energy at which ε₁ rises through zero with an ε₂ under 2, or under 5 if that zero is sharp. The strongest peak of energy loss can lie far higher. Over 8 eV ε₁ often grazes zero, so the plasmon can be many eV wide, and another zero could have counted. Its energy hasn't been tested against measurement."], "caution": "The crystal's structure or ground state is in some doubt; see the notes after the results.", "structure": {"origin_choice": 2, "cell": {"a": 4.381, "c": 13.666}, "sites": [["La", "4a", 0, 0.75, 0.125], ["Si", "8e", 0, 0.25, 0.2897]], "relaxed_in": "r²SCAN", "starting_structure": "a calculated one from the Materials Project"}, "values": {"unscreened_plasma_energy_of_free_electrons_eV": 4.97, "least_unscreened_plasma_energy_over_polarisations_eV": 4.76, "polarisation_of_plasmon_and_onset": "none, as they are those of the mean ε", "lowest_plasmon_eV": 14.53, "interband_onset_eV": null, "reflectance_percent": {"450 nm": 45, "550 nm": 52, "633 nm": 55, "650 nm": 56}, "permittivity_at_633_nm": {"ε1": -3.4, "ε2": 18}, "dip_in_reflectance": {"wavelength_nm": 440, "reflectance_percent": 45}, "interband_ε2": {"0.5 eV": 67, "0.75 eV": 33, "1 eV": 26, "1.25 eV": 24, "1.5 eV": 21, "2 eV": 17, "3 eV": 15, "5 eV": 7.9}, "plasmonic_quality_−ε1/ε2_at_633_nm": 0.19, "colour_CIELAB": {"L*": 77, "a*": 1, "b*": 6, "C*": 6}, "sunlight_absorbed_by_an_opaque_piece_percent": 40, "daylight_through_a_10_nm_film_percent": 28, "width_of_hyperbolic_range_eV": 0.0, "absorption_of_a_small_sphere_in_water_um2_per_um3": {"400 to 700 nm": 17, "700 to 1350 nm": 5.9}, "mean_interband_ε2_from_800_to_2500_nm": 30}, "ground_state": {"method": "r²SCAN", "program": "dft", "energy_above_hull_meV_per_atom": 0, "magnetic_order": "none"}, "notes_on_the_results": {"notes": ["The free electrons' plasma energy is 4.97 eV (5.1 across c and 4.8 along c). The mean ε₁ first rises through zero at 2.67 eV, but with an ε₂ of 12 that is too damped to count as a plasmon. The lowest zero that is sharp, or has little loss, is the plasmon at 14.53 eV.", "The mean ε₂ of the transitions between bands is already over 1 at 0.3 eV, the lowest energy that is looked at, so no onset is given. A clear window, in which it stays under 1 just above the plasmon, is looked for only where the plasmon lies under 5 eV.", "At 633 nm, depending on the polarisation, it reflects 58% across c and 50% along c, a contrast of 8 points.", "The absorption of a small sphere of it in water has no strong, clear peak between 0.5 and 5 eV, but rises to 65 μm² per μm³ by 5 eV. The sphere's plasmon needs ε₁ near −3.5 and a small ε₂.", "From 2.33 eV to 2.91 eV, ε₁ is negative for one polarisation and positive for another, and that is the widest of several such stretches. But to count as hyperbolic it has to be larger in size than ε₂ in both, and no such range is 0.05 eV wide. Within that stretch it comes nearest at 2.56 eV, where ε is −2.7 + 14i across c and 2.4 + 12i along c.", "The remaining notes are on the crystal's structure and ground state.", "Learned potentials relaxed some other structures of this formula and put them higher, and DFT didn't calculate them, so one may still be lower."]}, "run_times": {"this_property": ["r²SCAN single point with independent-particle optics (6 atoms, 512 k-points, 62 empty bands): 3.4 min on 4 vCPUs (AMD EPYC)."]}}